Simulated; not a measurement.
{"formula": "Y2AgGa2", "space_group": "C2/m", "property": "electric field gradients and quadrupole couplings", "method": {"name": "r²SCAN", "program": "dft", "known_error": "In our tests on 74 crystals, 83 quadrupole couplings of various elements lay typically 10% from the measured ones, and within 25% four times in five, though small ones can be far off."}, "notes": ["The gradients are for atoms at rest. Vzz is the tensor's principal value of largest size. A coupling is the size of eQVzz/h, for the isotope's tabulated quadrupole moment Q (Stone, IAEA, INDC(NDS)-0833, 2021). A site's number counts its element's sites in the structure's order."], "caution": "Some of these results are doubtful; see the notes after them.", "structure": {"cell": {"a": 10.744, "b": 4.417, "c": 10.555, "beta": 117.71}, "sites": [["Y", "4i", 0.014, 0, 0.3296], ["Y", "4i", 0.1834, 0, 0.1046], ["Ag", "4i", 0.2749, 0, 0.6523], ["Ga", "4i", 0.3668, 0, 0.4332], ["Ga", "4i", 0.4731, 0, 0.1096]], "relaxed_in": "r²SCAN", "starting_structure": "a calculated one from the Alexandria database"}, "values": {"sites": {"Y1": {"Vzz_1e21_V_per_m2": 4.16, "asymmetry": 0.05}, "Y2": {"Vzz_1e21_V_per_m2": 3.48, "asymmetry": 0.69}, "Ag": {"Vzz_1e21_V_per_m2": 7.42, "asymmetry": 0.1}, "Ga1": {"Vzz_1e21_V_per_m2": 5.02, "asymmetry": 0.39, "Vzz_axis": "at 60° to its shortest bond (to Ga)", "isotope": "69Ga", "quadrupole_coupling_size_MHz": 20.7, "highest_NQR_line_MHz": 10.6}, "Ga2": {"Vzz_1e21_V_per_m2": 3.08, "asymmetry": 0.74, "Vzz_axis": "at 22° to its shortest bond (to Ga)", "isotope": "69Ga", "quadrupole_coupling_size_MHz": 12.7, "highest_NQR_line_MHz": 6.93}}}, "ground_state": {"method": "r²SCAN", "program": "dft", "energy_above_hull_meV_per_atom": 25, "magnetic_order": "none"}, "notes_on_the_results": {"notes": ["By Löwdin's projections, Ga1's p orbital along the axis of Vzz holds 0.85 electrons, and the two across it 0.93 each on average; Ga2's p orbital along the axis of Vzz holds 0.80 electrons, and the two across it 0.96 each on average. These counts move charge from anions to cations, so they compare only between sites with like neighbours, and to about 0.03 electron. In our tests an imbalance of under 0.2 electron followed the gradient poorly.", "At Y1, Y2 and Ag, a coarser mesh of k-points may change the gradient by up to a quarter, or by 0.04 × 10²¹ V/m² where it is small."]}, "run_times": {"this_property": ["r²SCAN single point with electric field gradients, 2 runs (10 atoms): 21 s (960 k-points) and 57 s (2,304 k-points) on 16 vCPUs (AMD EPYC).", "r²SCAN single point (10 atoms, 480 k-points): 20 s on 16 vCPUs (AMD EPYC).", "Together these used 26 vCPU-minutes."]}}